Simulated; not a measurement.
{"formula": "CaZn2", "space_group": "Fd-3m", "property": "plasma frequency and Fermi velocity", "method": {"name": "r²SCAN", "program": "The DFT code and BoltzTraP2 26.3.1", "known_error": "In our tests on 28 metals, its plasma frequencies missed the measured ones by 13% in the median and were mostly too high, most of all in the magnets Fe and FeSn, at 1.7 and 2.6 times the measured."}, "notes": ["BoltzTraP2 interpolated the bands from 413 irreducible k-points. The sums over the Fermi surface are at 300 K, without spin–orbit coupling. The plasma frequency is Drude's, unscreened. All electrons are taken to have one mean free path λ, which isn't calculated. Correlations that make electrons heavier are left out."], "caution": "The crystal's structure or ground state is in some doubt; see the notes after the results.", "values": {"plasma_frequency_eV": 5.97, "rms_fermi_velocity_1e5_m_per_s": 7.42, "resistivity_times_mean_free_path_1e-16_ohm_m2": 11.1}, "structure": {"origin_choice": 2, "cell": {"a": 7.778}, "sites": [["Ca", "8a", 0.125, 0.125, 0.125], ["Zn", "16d", 0.5, 0.5, 0.5]], "relaxed_in": "r²SCAN", "starting_structure": "a calculated one from the Open Quantum Materials Database"}, "ground_state": {"method": "r²SCAN", "program": "dft", "energy_above_hull_meV_per_atom": 41, "magnetic_order": "none"}, "notes_on_the_results": {"notes": ["On their own k-mesh, these sums have 0.49 states per eV and atom at the Fermi level.", "The remaining notes are on the crystal's structure and ground state.", "The crystal lies 41 meV per atom above another structure of this formula, one from the Materials Project in space group Imma."]}, "run_times": {"this_property": ["r²SCAN single point with band energies, 6 runs (6 atoms, 7×7×7 k-mesh): from 9 s (bands at 35 k-points) to 23 s (bands at 320 k-points) on 4 vCPUs (Intel Xeon), summing to 1.7 min.", "r²SCAN single point with band energies (6 atoms, 7×7×7 k-mesh, bands at 413 k-points): 7 s on 16 vCPUs (Intel Xeon).", "BoltzTraP2, band interpolation and Boltzmann transport, 4 runs (6 atoms, 6 bands): from 7 s (35 irreducible k-points) to 11 s (413 irreducible k-points) on 4 vCPUs (AMD EPYC), summing to 37 s.", "Together these used 11 vCPU-minutes."]}}